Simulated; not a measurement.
{"formula": "Ba3GeO4", "space_group": "Pmn2_1", "property": "second-order optical susceptibility", "method": {"name": "r²SCAN perturbation theory to third order, for the electrons at low frequency with the ions held", "program": "The DFT code, with our own scripts for the figures over directions", "known_error": "In our tests on 17 crystals with gaps over 1.5 eV in r²SCAN, a main entry was typically 15% from the one measured with infrared light and at worst 3 times it, in NaNO₂, and small entries were far rougher."}, "notes": ["The response has local fields but no excitons, and keeps r²SCAN's own gap, which is about 3.0 eV on its k-mesh, though a mesh can miss the band edges.", "d is half of χ⁽²⁾, in Voigt's notation with x, y and z along a, b and c. Symmetry, and Kleinman's at low frequency, gives the entries that aren't listed, and all change sign in the inverted crystal.", "A powder's d is Kurtz and Perry's root mean square over orientations, which ignores phase matching. The largest d is a size, without its sign.", "Miller's ratio is the powder's d over the cube of the mean linear susceptibility.", "The remaining notes are on the crystal's structure and ground state.", "The gap in r²SCAN is typically 20 to 30% too narrow, by our tests."], "caution": "Some of these results are doubtful; see the notes after them.", "values": {"powder_d_pm_per_V": 1.7, "largest_d_with_pump_and_harmonic_polarised_alike_pm_per_V": 2.69, "light_polarised_for_that_d": "at θ = 54° from z and φ = 0° from x", "d_pm_per_V": {"d31": 2.27, "d32": 0.9, "d33": 0.33}, "refractive_indices_for_light_polarised": {"along a": 2.14, "along b": 1.985, "along c": 1.986}, "miller_ratio_pm_per_V": 0.054}, "structure": {"cell": {"a": 11.171, "b": 5.403, "c": 5.411}, "sites": [["Ba", "2a", 0, 0.2522, 0], ["Ba", "4b", 0.2497, 0.2504, 0.5035], ["Ge", "2a", 0, 0.7278, 0.5251], ["O", "2a", 0, 0.3963, 0.4919], ["O", "2a", 0, 0.7602, 0.8564], ["O", "4b", 0.2301, 0.2546, 0.0121]], "relaxed_in": "r²SCAN", "starting_structure": "a calculated one from the Alexandria database"}, "ground_state": {"method": "r²SCAN", "program": "dft", "energy_above_hull_meV_per_atom": 127, "magnetic_order": "none"}, "notes_on_the_results": {"notes": ["A vibration at Γ is imaginary, at 57i cm⁻¹, so in r²SCAN the crystal would distort, unless zero-point motion or heat holds it. The values are for the structure as it stands."]}, "run_times": {"this_property": ["r²SCAN DFPT Raman tensors and χ⁽²⁾ with their ground state (16 atoms, 50 k-points, 196-point k-mesh for the density and further k-points of its own for the field's response): 4.6 min on 16 vCPUs (AMD EPYC)."]}}